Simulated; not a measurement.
{"material": "amorphous Al₀.₉B₀.₁O₁.₂₉N₀.₁₄ on GaN", "family": "amorphous insulators on GaN and silicon carbide", "design": {"channel": "GaN", "host": "Al", "guest": "B", "share": 0.1, "nitrogen": 0.1}, "what": "one periodic stack of amorphous Al₀.₉B₀.₁O₁.₂₉N₀.₁₄ and GaN(0001), with two interfaces", "formula": "Al50Ga120B5H18N129O78", "method": "Quenched from the melt with the learned potential PET-MAD, and partly relaxed in r²SCAN with the channel's inner planes held. The barriers use this stack's line-up, HSE06 edges for the channel, and dielectric-dependent PBE0 edges for the vibrating glass. The channel is two mirrored halves, whose backs are capped with hydrogen and face each other across a gap.", "check_against_measurements": {"summary": "Barriers for holes were compared with 18 photoemission values from three groups, mostly of simple oxides on GaN. A change of insulator within one group's values was 0.63 eV off, against 1.03 eV for predicting no change, but among the metal oxides alone it was hardly better than predicting no change. Barriers for electrons failed the same check (1.6 eV off, no better than no change), and oxynitrides, the interface's own dipole and the other properties are unchecked.", "properties": {"barrier for holes": {"bar": "missed, with an error in a change of 0.63 eV, where 0.5 was allowed and predicting no change gives 1.03", "least_change_taken_as_resolved": "0.65 eV"}}, "failed": {"barrier for electrons": "an error in a change of 1.63 eV, against a bar of 0.50 and 1.60 for predicting no change"}}, "known_limit": "Against 12 measured cases on GaN and SiC, ten of this method's conduction edges were within about 0.8 eV, as often high as low. MgO's was about 3 eV too low, and that of an oxide of Al and Ti 1.5 eV too high. So a change in the barrier for electrons between insulators was no better than predicting none.", "caveats": ["By our own rule, a cell is partly crystallised if its cations' strongest Bragg peak is over half a perfect crystal's. Glassy ones have 0.15 to 0.4 of it, and some lie between.", "The hybrid's gaps of these glasses can miss those of real films by about 2 eV either way. Silica's is 9.9 eV against a measured 8.9 (Afanas'ev and Stesmans, 2000), and MgO's barriers on GaN are 2.3 eV for holes and 0.1 for electrons, against a measured 1.2 and 2.8 (Supardan and colleagues, 2019)."], "against_photoemission": "This very pair wasn't compared. In the check's Al₂O₃ on GaN, the insulator's conduction edge over the channel's valence edge is 0.13 eV above the median of 3 series of measurements (whose values span 0.8 eV), and the barrier for holes is within 0.1 eV of the median of 2 series of measurements (whose values span 0.8 eV). Nitrogen moves the valence edge, and this design may miss by another amount.", "quench_ps": 14.1, "partly_crystallised": false, "strongest_bragg_peak_of_the_cations": 0.207, "barriers_ev": {"electrons": 2.308, "holes": 1.296}, "r2scan_gap_at_one_k_point_ev": 1.582, "largest_force_left_ev_angstrom": 0.056, "structure_from_learned_potential": {"lattice_angstrom": [[9.567, 5.524, 0.0], [-9.567, 5.524, 0.0], [0.0, 0.0, 45.578]], "sites_fractional": [["Ga", 0.0058, 0.5037, 0.6151], ["Ga", 0.1668, 0.8325, 0.6158], ["Ga", 0.9985, 0.9958, 0.6149], ["Ga", 0.1623, 0.3289, 0.6162], ["Ga", 0.3461, 0.67, 0.6183], ["Ga", 0.3372, 0.1802, 0.6142], ["Ga", 0.5056, 0.5037, 0.6165], ["Ga", 0.6768, 0.8341, 0.6151], ["Ga", 0.5012, 0.9974, 0.6151], ["Ga", 0.6684, 0.3343, 0.6123], ["Ga", 0.838, 0.6635, 0.615], ["Ga", 0.8326, 0.1709, 0.6156], ["N", 0.1769, 0.6692, 0.6026], ["N", 0.3348, 0.0055, 0.6038], ["N", 0.1637, 0.1642, 0.6011], ["N", 0.3329, 0.4976, 0.6036], ["N", 0.5075, 0.8348, 0.6016], ["N", 0.5036, 0.3385, 0.6001], ["N", 0.6708, 0.6655, 0.6005], ["N", 0.8368, 0.0062, 0.602], ["N", 0.6646, 0.1645, 0.6008], ["N", 0.8384, 0.498, 0.6002], ["N", 0.0018, 0.8323, 0.6007], ["N", 0.0002, 0.3353, 0.6013], ["Ga", 0.1686, 0.6668, 0.5592], ["Ga", 0.3334, 0.0008, 0.5592], ["Ga", 0.1657, 0.1663, 0.5584], ["Ga", 0.3333, 0.4999, 0.5597], ["Ga", 0.5008, 0.8329, 0.5588], ["Ga", 0.5003, 0.3346, 0.5578], ["Ga", 0.6669, 0.666, 0.5584], ["Ga", 0.8336, 0.0009, 0.5587], ["Ga", 0.6666, 0.166, 0.5581], ["Ga", 0.8345, 0.5003, 0.5579], ["Ga", 0.0, 0.833, 0.5583], ["Ga", 1.0, 0.3337, 0.5586], ["N", 0.0, 0.5, 0.5446], ["N", 0.1667, 0.8333, 0.5446], ["N", 0.0, 0.0, 0.5446], ["N", 0.1667, 0.3333, 0.5446], ["N", 0.3333, 0.6667, 0.5446], ["N", 0.3333, 0.1667, 0.5446], ["N", 0.5, 0.5, 0.5446], ["N", 0.6667, 0.8333, 0.5446], ["N", 0.5, 0.0, 0.5446], ["N", 0.6667, 0.3333, 0.5446], ["N", 0.8333, 0.6667, 0.5446], ["N", 0.8333, 0.1667, 0.5446], ["Ga", 0.0, 0.5, 0.5016], ["Ga", 0.1667, 0.8333, 0.5016], ["Ga", 0.0, 0.0, 0.5016], ["Ga", 0.1667, 0.3333, 0.5016], ["Ga", 0.3333, 0.6667, 0.5016], ["Ga", 0.3333, 0.1667, 0.5016], ["Ga", 0.5, 0.5, 0.5016], ["Ga", 0.6667, 0.8333, 0.5016], ["Ga", 0.5, 0.0, 0.5016], ["Ga", 0.6667, 0.3333, 0.5016], ["Ga", 0.8333, 0.6667, 0.5016], ["Ga", 0.8333, 0.1667, 0.5016], ["N", 0.1667, 0.6667, 0.4876], ["N", 0.3333, 1.0, 0.4876], ["N", 0.1667, 0.1667, 0.4876], ["N", 0.3333, 0.5, 0.4876], ["N", 0.5, 0.8333, 0.4876], ["N", 0.5, 0.3333, 0.4876], ["N", 0.6667, 0.6667, 0.4876], ["N", 0.8333, 1.0, 0.4876], ["N", 0.6667, 0.1667, 0.4876], ["N", 0.8333, 0.5, 0.4876], ["N", 0.0, 0.8333, 0.4876], ["N", 1.0, 0.3333, 0.4876], ["Ga", 0.1667, 0.6667, 0.4446], ["Ga", 0.3333, 1.0, 0.4446], ["Ga", 0.1667, 0.1667, 0.4446], ["Ga", 0.3333, 0.5, 0.4446], ["Ga", 0.5, 0.8333, 0.4446], ["Ga", 0.5, 0.3333, 0.4446], ["Ga", 0.6667, 0.6667, 0.4446], ["Ga", 0.8333, 1.0, 0.4446], ["Ga", 0.6667, 0.1667, 0.4446], ["Ga", 0.8333, 0.5, 0.4446], ["Ga", 0.0, 0.8333, 0.4446], ["Ga", 1.0, 0.3333, 0.4446], ["N", 0.0, 0.5, 0.4306], ["N", 0.1667, 0.8333, 0.4306], ["N", 0.0, 0.0, 0.4306], ["N", 0.1667, 0.3333, 0.4306], ["N", 0.3333, 0.6667, 0.4306], ["N", 0.3333, 0.1667, 0.4306], ["N", 0.5, 0.5, 0.4306], ["N", 0.6667, 0.8333, 0.4306], ["N", 0.5, 0.0, 0.4306], ["N", 0.6667, 0.3333, 0.4306], ["N", 0.8333, 0.6667, 0.4306], ["N", 0.8333, 0.1667, 0.4306], ["Ga", 0.0, 0.5, 0.3877], ["Ga", 0.1667, 0.8333, 0.3877], ["Ga", 0.0, 0.0, 0.3877], ["Ga", 0.1667, 0.3333, 0.3877], ["Ga", 0.3333, 0.6667, 0.3877], ["Ga", 0.3333, 0.1667, 0.3877], ["Ga", 0.5, 0.5, 0.3877], ["Ga", 0.6667, 0.8333, 0.3877], ["Ga", 0.5, 0.0, 0.3877], ["Ga", 0.6667, 0.3333, 0.3877], ["Ga", 0.8333, 0.6667, 0.3877], ["Ga", 0.8333, 0.1667, 0.3877], ["N", 0.1667, 0.6667, 0.3736], ["N", 0.3333, 1.0, 0.3736], ["N", 0.1667, 0.1667, 0.3736], ["N", 0.3333, 0.5, 0.3736], ["N", 0.5, 0.8333, 0.3736], ["N", 0.5, 0.3333, 0.3736], ["N", 0.6667, 0.6667, 0.3736], ["N", 0.8333, 1.0, 0.3736], ["N", 0.6667, 0.1667, 0.3736], ["N", 0.8333, 0.5, 0.3736], ["N", 0.0, 0.8333, 0.3736], ["N", 1.0, 0.3333, 0.3736], ["H", 0.3333, 1.0, 0.3512], ["H", 0.1667, 0.1667, 0.3512], ["H", 0.3333, 0.5, 0.3512], ["H", 0.5, 0.8333, 0.3512], ["H", 0.6667, 0.6667, 0.3512], ["H", 0.6667, 0.1667, 0.3512], ["H", 0.8333, 0.5, 0.3512], ["H", 0.0, 0.8333, 0.3512], ["H", 1.0, 0.3333, 0.3512], ["Ga", 0.9983, 0.4944, 0.0021], ["Ga", 0.1651, 0.826, 0.0034], ["Ga", 0.0082, 0.0084, 0.0005], ["Ga", 0.1817, 0.3395, 0.9992], ["Ga", 0.3323, 0.6643, 0.0016], ["Ga", 0.3387, 0.1658, 0.0006], ["Ga", 0.5085, 0.51, 0.0014], ["Ga", 0.6749, 0.8392, 0.9999], ["Ga", 0.5026, 0.0014, 0.9982], ["Ga", 0.6728, 0.3337, 0.0002], ["Ga", 0.8318, 0.6676, 0.9997], ["Ga", 0.8387, 0.1666, 0.9995], ["N", 0.1642, 0.6601, 0.0157], ["N", 0.3343, 0.9959, 0.0148], ["N", 0.1761, 0.1712, 0.0151], ["N", 0.3404, 0.5043, 0.0156], ["N", 0.5017, 0.8345, 0.0124], ["N", 0.5066, 0.3378, 0.0127], ["N", 0.6718, 0.6717, 0.0166], ["N", 0.8404, 0.0059, 0.0149], ["N", 0.6703, 0.1653, 0.0137], ["N", 0.8351, 0.5011, 0.0141], ["N", 0.001, 0.8351, 0.013], ["N", 0.0075, 0.3319, 0.0131], ["Ga", 0.1665, 0.6655, 0.0581], ["Ga", 0.3342, 1.0, 0.0573], ["Ga", 0.1679, 0.1675, 0.0572], ["Ga", 0.3341, 0.5001, 0.0576], ["Ga", 0.5009, 0.834, 0.0562], ["Ga", 0.5009, 0.3343, 0.0566], ["Ga", 0.6673, 0.6676, 0.0578], ["Ga", 0.834, 0.0007, 0.0571], ["Ga", 0.667, 0.1658, 0.0567], ["Ga", 0.8331, 0.5005, 0.0571], ["Ga", 0.9991, 0.8336, 0.0568], ["Ga", 0.0012, 0.3322, 0.0566], ["N", 0.0, 0.5, 0.071], ["N", 0.1667, 0.8333, 0.071], ["N", 0.0, 0.0, 0.071], ["N", 0.1667, 0.3333, 0.071], ["N", 0.3333, 0.6667, 0.071], ["N", 0.3333, 0.1667, 0.071], ["N", 0.5, 0.5, 0.071], ["N", 0.6667, 0.8333, 0.071], ["N", 0.5, 0.0, 0.071], ["N", 0.6667, 0.3333, 0.071], ["N", 0.8333, 0.6667, 0.071], ["N", 0.8333, 0.1667, 0.071], ["Ga", 0.0, 0.5, 0.114], ["Ga", 0.1667, 0.8333, 0.114], ["Ga", 0.0, 0.0, 0.114], ["Ga", 0.1667, 0.3333, 0.114], ["Ga", 0.3333, 0.6667, 0.114], ["Ga", 0.3333, 0.1667, 0.114], ["Ga", 0.5, 0.5, 0.114], ["Ga", 0.6667, 0.8333, 0.114], ["Ga", 0.5, 0.0, 0.114], ["Ga", 0.6667, 0.3333, 0.114], ["Ga", 0.8333, 0.6667, 0.114], ["Ga", 0.8333, 0.1667, 0.114], ["N", 0.1667, 0.6667, 0.128], ["N", 0.3333, 1.0, 0.128], ["N", 0.1667, 0.1667, 0.128], ["N", 0.3333, 0.5, 0.128], ["N", 0.5, 0.8333, 0.128], ["N", 0.5, 0.3333, 0.128], ["N", 0.6667, 0.6667, 0.128], ["N", 0.8333, 1.0, 0.128], ["N", 0.6667, 0.1667, 0.128], ["N", 0.8333, 0.5, 0.128], ["N", 0.0, 0.8333, 0.128], ["N", 1.0, 0.3333, 0.128], ["Ga", 0.1667, 0.6667, 0.1709], ["Ga", 0.3333, 1.0, 0.1709], ["Ga", 0.1667, 0.1667, 0.1709], ["Ga", 0.3333, 0.5, 0.1709], ["Ga", 0.5, 0.8333, 0.1709], ["Ga", 0.5, 0.3333, 0.1709], ["Ga", 0.6667, 0.6667, 0.1709], ["Ga", 0.8333, 1.0, 0.1709], ["Ga", 0.6667, 0.1667, 0.1709], ["Ga", 0.8333, 0.5, 0.1709], ["Ga", 0.0, 0.8333, 0.1709], ["Ga", 1.0, 0.3333, 0.1709], ["N", 0.0, 0.5, 0.185], ["N", 0.1667, 0.8333, 0.185], ["N", 0.0, 0.0, 0.185], ["N", 0.1667, 0.3333, 0.185], ["N", 0.3333, 0.6667, 0.185], ["N", 0.3333, 0.1667, 0.185], ["N", 0.5, 0.5, 0.185], ["N", 0.6667, 0.8333, 0.185], ["N", 0.5, 0.0, 0.185], ["N", 0.6667, 0.3333, 0.185], ["N", 0.8333, 0.6667, 0.185], ["N", 0.8333, 0.1667, 0.185], ["Ga", 0.0, 0.5, 0.2279], ["Ga", 0.1667, 0.8333, 0.2279], ["Ga", 0.0, 0.0, 0.2279], ["Ga", 0.1667, 0.3333, 0.2279], ["Ga", 0.3333, 0.6667, 0.2279], ["Ga", 0.3333, 0.1667, 0.2279], ["Ga", 0.5, 0.5, 0.2279], ["Ga", 0.6667, 0.8333, 0.2279], ["Ga", 0.5, 0.0, 0.2279], ["Ga", 0.6667, 0.3333, 0.2279], ["Ga", 0.8333, 0.6667, 0.2279], ["Ga", 0.8333, 0.1667, 0.2279], ["N", 0.1667, 0.6667, 0.242], ["N", 0.3333, 1.0, 0.242], ["N", 0.1667, 0.1667, 0.242], ["N", 0.3333, 0.5, 0.242], ["N", 0.5, 0.8333, 0.242], ["N", 0.5, 0.3333, 0.242], ["N", 0.6667, 0.6667, 0.242], ["N", 0.8333, 1.0, 0.242], ["N", 0.6667, 0.1667, 0.242], ["N", 0.8333, 0.5, 0.242], ["N", 0.0, 0.8333, 0.242], ["N", 1.0, 0.3333, 0.242], ["H", 0.3333, 1.0, 0.2644], ["H", 0.1667, 0.1667, 0.2644], ["H", 0.3333, 0.5, 0.2644], ["H", 0.5, 0.8333, 0.2644], ["H", 0.6667, 0.6667, 0.2644], ["H", 0.6667, 0.1667, 0.2644], ["H", 0.8333, 0.5, 0.2644], ["H", 0.0, 0.8333, 0.2644], ["H", 1.0, 0.3333, 0.2644], ["O", 0.9006, 0.944, 0.7975], ["N", 0.4421, 0.2134, 0.8074], ["O", 0.7088, 0.4681, 0.7056], ["O", 0.1759, 0.796, 0.9624], ["O", 0.0947, 0.2793, 0.6552], ["Al", 0.5197, 0.2146, 0.9411], ["O", 0.2203, 0.6657, 0.8206], ["O", 0.8435, 0.1676, 0.957], ["O", 0.1813, 0.9571, 0.8037], ["O", 0.0124, 0.8083, 0.6977], ["O", 0.5196, 0.0023, 0.6564], ["Al", 0.9565, 0.164, 0.7206], ["Al", 0.8451, 0.9098, 0.7602], ["O", 0.789, 0.9892, 0.8519], ["O", 0.8177, 0.0307, 0.6998], ["Al", 0.6878, 0.5764, 0.7335], ["O", 0.634, 0.9696, 0.9089], ["Al", 0.1942, 0.3418, 0.8893], ["B", 0.5098, 0.8454, 0.9087], ["Al", 0.5604, 0.6249, 0.791], ["N", 0.3354, 0.1446, 0.9589], ["N", 0.2827, 0.2387, 0.9072], ["O", 0.6477, 0.3264, 0.6531], ["O", 0.2775, 0.3227, 0.7543], ["Al", 0.8589, 0.0111, 0.9435], ["Al", 0.39, 0.5682, 0.9413], ["B", 0.689, 0.6994, 0.9587], ["Al", 0.2633, 0.1196, 0.8229], ["O", 0.6031, 0.3953, 0.8602], ["O", 0.9231, 0.0074, 0.9102], ["O", 0.0098, 0.4359, 0.8487], ["O", 0.3907, 0.3544, 0.6996], ["Al", 0.4383, 0.8466, 0.6811], ["Al", 0.2673, 0.7443, 0.74], ["O", 0.4755, 0.0171, 0.9581], ["O", 0.1542, 0.8006, 0.6556], ["O", 0.499, 0.1427, 0.9043], ["B", 0.4177, 0.3696, 0.9115], ["O", 0.5384, 0.5919, 0.9628], ["O", 0.9947, 0.5903, 0.7146], ["Al", 0.746, 0.0868, 0.8259], ["Al", 0.647, 0.3142, 0.7263], ["N", 0.5648, 0.8204, 0.7038], ["O", 0.7909, 0.3351, 0.7463], ["O", 0.301, 0.1182, 0.7518], ["O", 0.3958, 0.9237, 0.816], ["O", 0.3921, 0.4783, 0.909], ["O", 0.72, 0.6997, 0.7018], ["O", 0.5961, 0.1704, 0.7051], ["Al", 0.7113, 0.4367, 0.8901], ["O", 0.7287, 0.4399, 0.8036], ["Al", 0.3243, 0.1081, 0.8926], ["Al", 0.9831, 0.4554, 0.7389], ["B", 0.4105, 0.3733, 0.6708], ["N", 0.729, 0.8436, 0.9606], ["O", 0.1923, 0.4346, 0.8009], ["Al", 0.2054, 0.1937, 0.946], ["N", 0.2999, 0.8281, 0.7045], ["O", 0.464, 0.7288, 0.9227], ["Al", 0.5629, 0.0448, 0.8858], ["O", 0.415, 0.8626, 0.8878], ["Al", 0.8329, 0.6232, 0.7964], ["Al", 0.0939, 0.3071, 0.8348], ["Al", 0.234, 0.8057, 0.8916], ["O", 0.2552, 0.4396, 0.855], ["O", 0.419, 0.7044, 0.657], ["Al", 0.4775, 0.838, 0.8003], ["Al", 0.2613, 0.4681, 0.7641], ["Al", 0.4135, 0.2997, 0.7735], ["O", 0.0351, 0.0716, 0.9615], ["O", 0.2773, 0.6128, 0.9622], ["O", 0.006, 0.9827, 0.6559], ["O", 0.8793, 0.5801, 0.8794], ["O", 0.3075, 0.0819, 0.8562], ["Al", 0.2696, 0.2099, 0.7223], ["Al", 0.0051, 0.6463, 0.6754], ["Al", 0.299, 0.9646, 0.9494], ["Al", 0.7887, 0.8596, 0.8275], ["O", 0.7754, 0.6437, 0.9608], ["O", 0.6774, 0.1694, 0.7998], ["Al", 0.8443, 0.3223, 0.9429], ["O", 0.1083, 0.179, 0.7068], ["O", 0.1574, 0.1904, 0.8133], ["Al", 0.5686, 0.3865, 0.8234], ["Al", 0.5761, 0.6957, 0.6758], ["O", 0.1272, 0.6434, 0.9084], ["Al", 0.8672, 0.8082, 0.6742], ["O", 0.8165, 0.362, 0.9062], ["O", 0.081, 0.3901, 0.9063], ["O", 0.2415, 0.9445, 0.9126], ["O", 0.9576, 0.1182, 0.7568], ["O", 0.1795, 0.5503, 0.7447], ["Al", 0.1966, 0.8187, 0.8219], ["Al", 0.1666, 0.9582, 0.7655], ["Al", 0.9956, 0.4701, 0.8876], ["O", 0.7203, 0.8149, 0.6537], ["Al", 0.9822, 0.3357, 0.6711], ["O", 0.0151, 0.5007, 0.6573], ["B", 0.7002, 0.9367, 0.7137], ["O", 0.2521, 0.3603, 0.961], ["O", 0.1519, 0.7951, 0.7556], ["Al", 0.6448, 0.1751, 0.6697], ["O", 0.9753, 0.3281, 0.7103], ["O", 0.7071, 0.9366, 0.7444], ["N", 0.9886, 0.6789, 0.8177], ["O", 0.72, 0.683, 0.8133], ["O", 0.4652, 0.6809, 0.8148], ["O", 0.319, 0.2633, 0.6511], ["Al", 0.9908, 0.7351, 0.7347], ["Al", 0.5426, 0.7661, 0.7439], ["Al", 0.1443, 0.1452, 0.671], ["O", 0.9818, 0.482, 0.9601], ["O", 0.9669, 0.4511, 0.7826], ["O", 0.0656, 0.1948, 0.8663], ["O", 0.6811, 0.7185, 0.7588], ["N", 0.8505, 0.6443, 0.6558], ["O", 0.4264, 0.8153, 0.7623], ["O", 0.618, 0.1048, 0.8506], ["Al", 0.0364, 0.5396, 0.8164], ["O", 0.4386, 0.5948, 0.7594], ["Al", 0.0019, 0.1265, 0.7934], ["O", 0.6844, 0.3049, 0.9593], ["Al", 0.1386, 0.6273, 0.9466], ["O", 0.2469, 0.0783, 0.6909], ["Al", 0.7833, 0.3347, 0.7846], ["Al", 0.2996, 0.5617, 0.827], ["Al", 0.6865, 0.494, 0.6691], ["Al", 0.2051, 0.9063, 0.6887], ["O", 0.4808, 0.4502, 0.8006], ["O", 0.9145, 0.8589, 0.8555], ["Al", 0.9614, 0.7262, 0.8555], ["O", 0.9277, 0.2033, 0.8153], ["O", 0.659, 0.9213, 0.8062], ["O", 0.5472, 0.3811, 0.9187], ["O", 0.815, 0.2114, 0.6558], ["Al", 0.5141, 0.1065, 0.8194], ["O", 0.1486, 0.8053, 0.8603], ["O", 0.5637, 0.387, 0.7492], ["N", 0.5247, 0.5069, 0.659], ["O", 0.9953, 0.8962, 0.7493], ["Al", 0.9331, 0.0195, 0.8738], ["O", 0.8413, 0.6223, 0.7566]]}, "structure_after_r2scan": {"lattice_angstrom": [[9.567, 5.524, 0.0], [-9.567, 5.524, 0.0], [0.0, 0.0, 45.578]], "sites_fractional": [["Ga", 0.0033, 0.5024, 0.6152], ["Ga", 0.1638, 0.8314, 0.6157], ["Ga", 0.9954, 0.9938, 0.6148], ["Ga", 0.1597, 0.327, 0.6163], ["Ga", 0.3425, 0.6681, 0.618], ["Ga", 0.3344, 0.1788, 0.6144], ["Ga", 0.5023, 0.5019, 0.6164], ["Ga", 0.6732, 0.8321, 0.6153], ["Ga", 0.4986, 0.9955, 0.6151], ["Ga", 0.6659, 0.3324, 0.6124], ["Ga", 0.8347, 0.6615, 0.6151], ["Ga", 0.8302, 0.1696, 0.6157], ["N", 0.1741, 0.6681, 0.6025], ["N", 0.3324, 0.0043, 0.6037], ["N", 0.1609, 0.1625, 0.601], ["N", 0.33, 0.4959, 0.6034], ["N", 0.5048, 0.8332, 0.6015], ["N", 0.5012, 0.3369, 0.6001], ["N", 0.6681, 0.6641, 0.6005], ["N", 0.8338, 0.0044, 0.602], ["N", 0.6624, 0.163, 0.6008], ["N", 0.836, 0.4964, 0.6003], ["N", 0.9986, 0.8305, 0.6006], ["N", 0.9978, 0.334, 0.6013], ["Ga", 0.1683, 0.6667, 0.5592], ["Ga", 0.3331, 0.0007, 0.5593], ["Ga", 0.1654, 0.1662, 0.5584], ["Ga", 0.3328, 0.4997, 0.5597], ["Ga", 0.5006, 0.8328, 0.5588], ["Ga", 0.5001, 0.3345, 0.5579], ["Ga", 0.6668, 0.6659, 0.5585], ["Ga", 0.8332, 0.0007, 0.5589], ["Ga", 0.6663, 0.1659, 0.5582], ["Ga", 0.8343, 0.5002, 0.5581], ["Ga", 0.9996, 0.8328, 0.5584], ["Ga", 0.9997, 0.3336, 0.5587], ["N", 0.0, 0.5, 0.5446], ["N", 0.1667, 0.8333, 0.5446], ["N", 0.0, 0.0, 0.5446], ["N", 0.1667, 0.3333, 0.5446], ["N", 0.3333, 0.6667, 0.5446], ["N", 0.3333, 0.1667, 0.5446], ["N", 0.5, 0.5, 0.5446], ["N", 0.6667, 0.8333, 0.5446], ["N", 0.5, 0.0, 0.5446], ["N", 0.6667, 0.3333, 0.5446], ["N", 0.8333, 0.6667, 0.5446], ["N", 0.8333, 0.1667, 0.5446], ["Ga", 0.0, 0.5, 0.5016], ["Ga", 0.1667, 0.8333, 0.5016], ["Ga", 0.0, 0.0, 0.5016], ["Ga", 0.1667, 0.3333, 0.5016], ["Ga", 0.3333, 0.6667, 0.5016], ["Ga", 0.3333, 0.1667, 0.5016], ["Ga", 0.5, 0.5, 0.5016], ["Ga", 0.6667, 0.8333, 0.5016], ["Ga", 0.5, 0.0, 0.5016], ["Ga", 0.6667, 0.3333, 0.5016], ["Ga", 0.8333, 0.6667, 0.5016], ["Ga", 0.8333, 0.1667, 0.5016], ["N", 0.1667, 0.6667, 0.4876], ["N", 0.3333, 1.0, 0.4876], ["N", 0.1667, 0.1667, 0.4876], ["N", 0.3333, 0.5, 0.4876], ["N", 0.5, 0.8333, 0.4876], ["N", 0.5, 0.3333, 0.4876], ["N", 0.6667, 0.6667, 0.4876], ["N", 0.8333, 1.0, 0.4876], ["N", 0.6667, 0.1667, 0.4876], ["N", 0.8333, 0.5, 0.4876], ["N", 0.0, 0.8333, 0.4876], ["N", 1.0, 0.3333, 0.4876], ["Ga", 0.1667, 0.6667, 0.4446], ["Ga", 0.3333, 1.0, 0.4446], ["Ga", 0.1667, 0.1667, 0.4446], ["Ga", 0.3333, 0.5, 0.4446], ["Ga", 0.5, 0.8333, 0.4446], ["Ga", 0.5, 0.3333, 0.4446], ["Ga", 0.6667, 0.6667, 0.4446], ["Ga", 0.8333, 1.0, 0.4446], ["Ga", 0.6667, 0.1667, 0.4446], ["Ga", 0.8333, 0.5, 0.4446], ["Ga", 0.0, 0.8333, 0.4446], ["Ga", 1.0, 0.3333, 0.4446], ["N", 0.0, 0.5, 0.4306], ["N", 0.1667, 0.8333, 0.4306], ["N", 0.0, 0.0, 0.4306], ["N", 0.1667, 0.3333, 0.4306], ["N", 0.3333, 0.6667, 0.4306], ["N", 0.3333, 0.1667, 0.4306], ["N", 0.5, 0.5, 0.4306], ["N", 0.6667, 0.8333, 0.4306], ["N", 0.5, 0.0, 0.4306], ["N", 0.6667, 0.3333, 0.4306], ["N", 0.8333, 0.6667, 0.4306], ["N", 0.8333, 0.1667, 0.4306], ["Ga", 0.0, 0.5, 0.3877], ["Ga", 0.1667, 0.8333, 0.3877], ["Ga", 0.0, 0.0, 0.3877], ["Ga", 0.1667, 0.3333, 0.3877], ["Ga", 0.3333, 0.6667, 0.3877], ["Ga", 0.3333, 0.1667, 0.3877], ["Ga", 0.5, 0.5, 0.3877], ["Ga", 0.6667, 0.8333, 0.3877], ["Ga", 0.5, 0.0, 0.3877], ["Ga", 0.6667, 0.3333, 0.3877], ["Ga", 0.8333, 0.6667, 0.3877], ["Ga", 0.8333, 0.1667, 0.3877], ["N", 0.1667, 0.6667, 0.3736], ["N", 0.3333, 1.0, 0.3736], ["N", 0.1667, 0.1667, 0.3736], ["N", 0.3333, 0.5, 0.3736], ["N", 0.5, 0.8333, 0.3736], ["N", 0.5, 0.3333, 0.3736], ["N", 0.6667, 0.6667, 0.3736], ["N", 0.8333, 1.0, 0.3736], ["N", 0.6667, 0.1667, 0.3736], ["N", 0.8333, 0.5, 0.3736], ["N", 0.0, 0.8333, 0.3736], ["N", 1.0, 0.3333, 0.3736], ["H", 0.3333, 1.0, 0.3512], ["H", 0.1667, 0.1667, 0.3512], ["H", 0.3333, 0.5, 0.3512], ["H", 0.5, 0.8333, 0.3512], ["H", 0.6667, 0.6667, 0.3512], ["H", 0.6667, 0.1667, 0.3512], ["H", 0.8333, 0.5, 0.3512], ["H", 0.0, 0.8333, 0.3512], ["H", 1.0, 0.3333, 0.3512], ["Ga", 0.9949, 0.4943, 0.001], ["Ga", 0.1625, 0.8272, 0.0028], ["Ga", 0.0045, 0.0059, 0.0012], ["Ga", 0.1727, 0.3356, 0.0003], ["Ga", 0.3312, 0.6657, 0.0004], ["Ga", 0.3367, 0.1673, 0.0005], ["Ga", 0.5036, 0.5112, 0.0009], ["Ga", 0.6726, 0.8409, 0.0004], ["Ga", 0.4974, 0.9978, 0.9975], ["Ga", 0.6674, 0.3325, 0.9985], ["Ga", 0.8281, 0.6656, 0.9996], ["Ga", 0.8348, 0.1687, 0.9986], ["N", 0.1628, 0.6606, 0.0147], ["N", 0.3313, 0.9969, 0.0147], ["N", 0.1722, 0.169, 0.0155], ["N", 0.3357, 0.5043, 0.0149], ["N", 0.4992, 0.8332, 0.0129], ["N", 0.5032, 0.34, 0.0127], ["N", 0.6684, 0.6714, 0.0162], ["N", 0.8384, 0.008, 0.0147], ["N", 0.666, 0.1642, 0.0129], ["N", 0.8319, 0.5, 0.0135], ["N", 0.9971, 0.8328, 0.0133], ["N", 0.0016, 0.3323, 0.0136], ["Ga", 0.1664, 0.6653, 0.0575], ["Ga", 0.3339, 0.0001, 0.057], ["Ga", 0.1677, 0.1671, 0.0574], ["Ga", 0.3339, 0.5006, 0.0572], ["Ga", 0.5001, 0.8337, 0.0562], ["Ga", 0.5008, 0.3347, 0.0563], ["Ga", 0.6669, 0.6674, 0.0577], ["Ga", 0.8338, 0.0014, 0.057], ["Ga", 0.6665, 0.1657, 0.056], ["Ga", 0.8325, 0.5, 0.0566], ["Ga", 0.9987, 0.8332, 0.0568], ["Ga", 1.0, 0.3323, 0.0567], ["N", 0.0, 0.5, 0.071], ["N", 0.1667, 0.8333, 0.071], ["N", 0.0, 0.0, 0.071], ["N", 0.1667, 0.3333, 0.071], ["N", 0.3333, 0.6667, 0.071], ["N", 0.3333, 0.1667, 0.071], ["N", 0.5, 0.5, 0.071], ["N", 0.6667, 0.8333, 0.071], ["N", 0.5, 0.0, 0.071], ["N", 0.6667, 0.3333, 0.071], ["N", 0.8333, 0.6667, 0.071], ["N", 0.8333, 0.1667, 0.071], ["Ga", 0.0, 0.5, 0.114], ["Ga", 0.1667, 0.8333, 0.114], ["Ga", 0.0, 0.0, 0.114], ["Ga", 0.1667, 0.3333, 0.114], ["Ga", 0.3333, 0.6667, 0.114], ["Ga", 0.3333, 0.1667, 0.114], ["Ga", 0.5, 0.5, 0.114], ["Ga", 0.6667, 0.8333, 0.114], ["Ga", 0.5, 0.0, 0.114], ["Ga", 0.6667, 0.3333, 0.114], ["Ga", 0.8333, 0.6667, 0.114], ["Ga", 0.8333, 0.1667, 0.114], ["N", 0.1667, 0.6667, 0.128], ["N", 0.3333, 1.0, 0.128], ["N", 0.1667, 0.1667, 0.128], ["N", 0.3333, 0.5, 0.128], ["N", 0.5, 0.8333, 0.128], ["N", 0.5, 0.3333, 0.128], ["N", 0.6667, 0.6667, 0.128], ["N", 0.8333, 1.0, 0.128], ["N", 0.6667, 0.1667, 0.128], ["N", 0.8333, 0.5, 0.128], ["N", 0.0, 0.8333, 0.128], ["N", 1.0, 0.3333, 0.128], ["Ga", 0.1667, 0.6667, 0.1709], ["Ga", 0.3333, 1.0, 0.1709], ["Ga", 0.1667, 0.1667, 0.1709], ["Ga", 0.3333, 0.5, 0.1709], ["Ga", 0.5, 0.8333, 0.1709], ["Ga", 0.5, 0.3333, 0.1709], ["Ga", 0.6667, 0.6667, 0.1709], ["Ga", 0.8333, 1.0, 0.1709], ["Ga", 0.6667, 0.1667, 0.1709], ["Ga", 0.8333, 0.5, 0.1709], ["Ga", 0.0, 0.8333, 0.1709], ["Ga", 1.0, 0.3333, 0.1709], ["N", 0.0, 0.5, 0.185], ["N", 0.1667, 0.8333, 0.185], ["N", 0.0, 0.0, 0.185], ["N", 0.1667, 0.3333, 0.185], ["N", 0.3333, 0.6667, 0.185], ["N", 0.3333, 0.1667, 0.185], ["N", 0.5, 0.5, 0.185], ["N", 0.6667, 0.8333, 0.185], ["N", 0.5, 0.0, 0.185], ["N", 0.6667, 0.3333, 0.185], ["N", 0.8333, 0.6667, 0.185], ["N", 0.8333, 0.1667, 0.185], ["Ga", 0.0, 0.5, 0.2279], ["Ga", 0.1667, 0.8333, 0.2279], ["Ga", 0.0, 0.0, 0.2279], ["Ga", 0.1667, 0.3333, 0.2279], ["Ga", 0.3333, 0.6667, 0.2279], ["Ga", 0.3333, 0.1667, 0.2279], ["Ga", 0.5, 0.5, 0.2279], ["Ga", 0.6667, 0.8333, 0.2279], ["Ga", 0.5, 0.0, 0.2279], ["Ga", 0.6667, 0.3333, 0.2279], ["Ga", 0.8333, 0.6667, 0.2279], ["Ga", 0.8333, 0.1667, 0.2279], ["N", 0.1667, 0.6667, 0.242], ["N", 0.3333, 1.0, 0.242], ["N", 0.1667, 0.1667, 0.242], ["N", 0.3333, 0.5, 0.242], ["N", 0.5, 0.8333, 0.242], ["N", 0.5, 0.3333, 0.242], ["N", 0.6667, 0.6667, 0.242], ["N", 0.8333, 1.0, 0.242], ["N", 0.6667, 0.1667, 0.242], ["N", 0.8333, 0.5, 0.242], ["N", 0.0, 0.8333, 0.242], ["N", 1.0, 0.3333, 0.242], ["H", 0.3333, 1.0, 0.2644], ["H", 0.1667, 0.1667, 0.2644], ["H", 0.3333, 0.5, 0.2644], ["H", 0.5, 0.8333, 0.2644], ["H", 0.6667, 0.6667, 0.2644], ["H", 0.6667, 0.1667, 0.2644], ["H", 0.8333, 0.5, 0.2644], ["H", 0.0, 0.8333, 0.2644], ["H", 1.0, 0.3333, 0.2644], ["O", 0.8824, 0.9441, 0.7976], ["N", 0.4247, 0.212, 0.8074], ["O", 0.6912, 0.4618, 0.7057], ["O", 0.1639, 0.7998, 0.9616], ["O", 0.0901, 0.2788, 0.6552], ["Al", 0.5144, 0.2513, 0.9393], ["O", 0.2032, 0.6665, 0.8195], ["O", 0.853, 0.1724, 0.9562], ["O", 0.1656, 0.9586, 0.8034], ["O", 0.004, 0.808, 0.6977], ["O", 0.5147, 0.9992, 0.6563], ["Al", 0.942, 0.1614, 0.7207], ["Al", 0.8291, 0.9064, 0.7605], ["O", 0.7706, 0.9901, 0.8517], ["O", 0.8025, 0.0287, 0.7], ["Al", 0.6732, 0.5722, 0.7337], ["O", 0.6375, 0.0057, 0.9062], ["Al", 0.1641, 0.3415, 0.8914], ["B", 0.5221, 0.8765, 0.9053], ["Al", 0.5424, 0.6227, 0.7915], ["N", 0.3354, 0.1498, 0.9585], ["N", 0.263, 0.2457, 0.9081], ["O", 0.6427, 0.3233, 0.6531], ["O", 0.2614, 0.3221, 0.7544], ["Al", 0.8604, 0.0102, 0.9444], ["Al", 0.4152, 0.615, 0.9377], ["B", 0.6883, 0.7052, 0.9587], ["Al", 0.2453, 0.1201, 0.823], ["O", 0.5932, 0.4075, 0.86], ["O", 0.9134, 0.0077, 0.9101], ["O", 0.9912, 0.4415, 0.8485], ["O", 0.3721, 0.3545, 0.6991], ["Al", 0.4273, 0.8417, 0.681], ["Al", 0.2526, 0.7419, 0.7398], ["O", 0.4559, 0.9802, 0.9585], ["O", 0.145, 0.8018, 0.6553], ["O", 0.4843, 0.1621, 0.9042], ["B", 0.3926, 0.3809, 0.9119], ["O", 0.5354, 0.5996, 0.9618], ["O", 0.9802, 0.5874, 0.7144], ["Al", 0.7276, 0.086, 0.8253], ["Al", 0.6312, 0.3084, 0.7263], ["N", 0.5529, 0.8157, 0.7039], ["O", 0.778, 0.3333, 0.7457], ["O", 0.2846, 0.1173, 0.7518], ["O", 0.3794, 0.9237, 0.8156], ["O", 0.3581, 0.4841, 0.9106], ["O", 0.7109, 0.6967, 0.7018], ["O", 0.5862, 0.166, 0.7049], ["Al", 0.7008, 0.448, 0.8896], ["O", 0.713, 0.4378, 0.8032], ["Al", 0.3045, 0.1151, 0.8933], ["Al", 0.9689, 0.4533, 0.7387], ["B", 0.4, 0.3714, 0.6705], ["N", 0.7246, 0.8473, 0.9609], ["O", 0.1767, 0.4331, 0.8019], ["Al", 0.194, 0.1888, 0.9472], ["N", 0.2869, 0.8221, 0.7039], ["O", 0.4992, 0.7564, 0.9154], ["Al", 0.5529, 0.0719, 0.885], ["O", 0.412, 0.884, 0.8877], ["Al", 0.8153, 0.6222, 0.7963], ["Al", 0.075, 0.307, 0.8353], ["Al", 0.2276, 0.8163, 0.8908], ["O", 0.229, 0.4433, 0.8573], ["O", 0.411, 0.7011, 0.6568], ["Al", 0.4573, 0.833, 0.8004], ["Al", 0.2446, 0.4663, 0.7649], ["Al", 0.3976, 0.2982, 0.7735], ["O", 0.0292, 0.0533, 0.9615], ["O", 0.2917, 0.6366, 0.9589], ["O", 0.998, 0.9805, 0.6557], ["O", 0.8728, 0.5896, 0.8793], ["O", 0.2795, 0.0873, 0.8574], ["Al", 0.2549, 0.2105, 0.7226], ["Al", 0.9996, 0.6455, 0.6756], ["Al", 0.2991, 0.9686, 0.9489], ["Al", 0.7687, 0.8591, 0.8274], ["O", 0.7731, 0.6486, 0.9606], ["O", 0.6602, 0.1647, 0.7973], ["Al", 0.8895, 0.3287, 0.9354], ["O", 0.0919, 0.1724, 0.7068], ["O", 0.1366, 0.1889, 0.8144], ["Al", 0.5534, 0.3857, 0.8233], ["Al", 0.5681, 0.6928, 0.6761], ["O", 0.1272, 0.6488, 0.907], ["Al", 0.8586, 0.8046, 0.6743], ["O", 0.8005, 0.3703, 0.9056], ["O", 0.0326, 0.3777, 0.9082], ["O", 0.2319, 0.9509, 0.9125], ["O", 0.943, 0.1181, 0.7569], ["O", 0.1639, 0.5485, 0.745], ["Al", 0.1807, 0.8196, 0.821], ["Al", 0.1502, 0.9572, 0.7652], ["Al", 0.9734, 0.486, 0.8858], ["O", 0.7124, 0.8105, 0.6538], ["Al", 0.9778, 0.3357, 0.6712], ["O", 0.0116, 0.5008, 0.6572], ["B", 0.6861, 0.9337, 0.714], ["O", 0.217, 0.3428, 0.962], ["O", 0.1384, 0.7956, 0.755], ["Al", 0.6397, 0.1716, 0.6699], ["O", 0.965, 0.3269, 0.7101], ["O", 0.692, 0.9335, 0.7447], ["N", 0.9733, 0.6827, 0.8172], ["O", 0.7031, 0.6826, 0.8134], ["O", 0.4459, 0.677, 0.8156], ["O", 0.3124, 0.2595, 0.6508], ["Al", 0.9758, 0.7324, 0.7346], ["Al", 0.5273, 0.7629, 0.7442], ["Al", 0.1354, 0.1428, 0.6712], ["O", 0.9892, 0.4855, 0.959], ["O", 0.9521, 0.4512, 0.7825], ["O", 0.0411, 0.1993, 0.8675], ["O", 0.6642, 0.7137, 0.7589], ["N", 0.8432, 0.6406, 0.656], ["O", 0.4106, 0.8131, 0.7622], ["O", 0.6036, 0.1156, 0.8489], ["Al", 0.0185, 0.542, 0.8159], ["O", 0.4214, 0.5931, 0.76], ["Al", 0.9837, 0.1264, 0.7937], ["O", 0.667, 0.308, 0.9588], ["Al", 0.1396, 0.6384, 0.9457], ["O", 0.2372, 0.0776, 0.6913], ["Al", 0.769, 0.3334, 0.784], ["Al", 0.2795, 0.5617, 0.8281], ["Al", 0.6782, 0.49, 0.6692], ["Al", 0.1962, 0.9058, 0.6889], ["O", 0.4656, 0.4482, 0.8004], ["O", 0.8983, 0.8621, 0.8553], ["Al", 0.9512, 0.7351, 0.8548], ["O", 0.9092, 0.2044, 0.8152], ["O", 0.639, 0.9171, 0.8065], ["O", 0.5275, 0.4024, 0.9181], ["O", 0.8108, 0.2109, 0.6557], ["Al", 0.4994, 0.1058, 0.8169], ["O", 0.1377, 0.8092, 0.8596], ["O", 0.5465, 0.3807, 0.749], ["N", 0.5169, 0.5035, 0.6589], ["O", 0.9781, 0.8927, 0.7493], ["Al", 0.9139, 0.0203, 0.8736], ["O", 0.8264, 0.6192, 0.7565]]}, "definitions": "The barrier for holes is the channel's valence edge less the insulator's, and that for electrons is the insulator's conduction edge less the channel's. By our own rule, the glass's valence edge passes over one filled level for every 20 anions, which in oxides usually puts it 0.2 to 0.7 eV under the highest, and with nitrogen can put it further. Its conduction edge passes over up to as many empty levels that are spread over fewer than ten atoms.", "run_times": ["r²SCAN and HSE06 on the channel's crystal (4 atoms): 11 s on 16 vCPUs (Intel Xeon).", "melt, quench and vibrations of the glass with PET-MAD, 6 runs (124 atoms): 2,719 to 2,850 s each on 4 vCPUs (AMD EPYC).", "r²SCAN relaxation of the glass in the DFT code, 6 runs (124 atoms): 124 to 385 s each on 16 vCPUs (AMD EPYC, Intel Xeon).", "levels of the glass in the DFT code, once with HSE06 and twice with dielectric-dependent PBE0, 6 runs (124 atoms): 213 to 291 s each on 16 vCPUs (Intel Xeon).", "melt and quench of the insulator on the channel with PET-MAD, 10 runs (310 atoms): 1,317 to 3,810 s each on 16 vCPUs (AMD EPYC, Intel Xeon).", "r²SCAN relaxation of the stack in the DFT code, 10 runs (400 atoms): 269 to 1,374 s each on 16 vCPUs (AMD EPYC, Intel Xeon)."]}